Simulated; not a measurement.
{"formula": "RhPtGe2", "space_group": "Pmc2_1", "property": "optical response and colour of a metal", "method": {"name": "r²SCAN", "program": "dft", "known_error": "In our tests on 21 metals, its reflectance near 633 nm missed the measured one by 4 percentage points in the median, but by 19 to 28 in copper, TiN and AuAl₂, and in an earlier test by 38 in VN."}, "notes": ["The spectrum is that of independent particles, without local fields or spin–orbit coupling. The free electrons' damping isn't calculated, but taken as 0.1 eV. The transitions between bands are smeared by 0.1 eV, and their lifetimes, which would smooth peaks and dips, are left out.", "A reflectance is a flat surface's at normal incidence, and the colour is that of its mirror reflection in daylight. They and ε are means over polarisations. The film is free-standing and has that mean ε, and the sunlight is AM1.5G. The sphere is far smaller than the wavelength, and a value for a range is a mean over photon energy.", "The lowest plasmon is taken as the first energy at which ε₁ rises through zero with an ε₂ under 2, or under 5 if that zero is sharp. The strongest peak of energy loss can lie far higher. Over 8 eV ε₁ often grazes zero, so the plasmon can be many eV wide, and another zero could have counted. Its energy hasn't been tested against measurement."], "structure": {"cell": {"a": 3.622, "b": 6.237, "c": 5.572}, "sites": [["Rh", "2a", 0, 0.0494, 0], ["Pt", "2b", 0.5, 0.4456, 0.0022], ["Ge", "2a", 0, 0.3223, 0.6836], ["Ge", "2b", 0.5, 0.1566, 0.3068]], "relaxed_in": "r²SCAN", "starting_structure": "a calculated one from the Open Quantum Materials Database"}, "values": {"unscreened_plasma_energy_of_free_electrons_eV": 3.85, "least_unscreened_plasma_energy_over_polarisations_eV": 2.77, "polarisation_of_plasmon_and_onset": "along a", "lowest_plasmon_eV": 19.32, "interband_onset_eV": null, "reflectance_percent": {"450 nm": 52, "550 nm": 51, "633 nm": 49, "650 nm": 49}, "permittivity_at_633_nm": {"ε1": 13, "ε2": 19}, "interband_ε2": {"0.5 eV": 6.7, "0.75 eV": 11, "1 eV": 14, "1.25 eV": 17, "1.5 eV": 19, "2 eV": 19, "3 eV": 17, "5 eV": 12}, "colour_CIELAB": {"L*": 77, "a*": -2, "b*": -1, "C*": 2}, "sunlight_absorbed_by_an_opaque_piece_percent": 50, "daylight_through_a_10_nm_film_percent": 20, "width_of_hyperbolic_range_eV": 0.15, "absorption_of_a_small_sphere_in_water_um2_per_um3": {"400 to 700 nm": 9.9, "700 to 1350 nm": 3.7}, "mean_interband_ε2_from_800_to_2500_nm": 14}, "ground_state": {"method": "r²SCAN", "program": "dft", "energy_above_hull_meV_per_atom": 0, "magnetic_order": "none"}, "notes_on_the_results": {"notes": ["The free electrons' plasma energy is 3.85 eV (5.3 along a, 3.0 along b and 2.8 along c). The plasmon is given for light polarised along a, where the crystal conducts best. That polarisation's ε₁ first rises through zero at 0.89 eV, but with an ε₂ of 12 that is too damped to count as a plasmon. The lowest zero that is sharp, or has little loss, is the plasmon at 19.32 eV.", "Up to 8 eV, the mean ε₂ of the transitions between bands has a local peak of 23 at 2.4 eV. For light polarised along a, the ε₂ of the transitions between bands is already over 1 at 0.3 eV, the lowest energy that is looked at, so no onset is given. A clear window, in which it stays under 1 just above the plasmon, is looked for only where the plasmon lies under 5 eV.", "At 633 nm, depending on the polarisation, it reflects 51% along a, 51% along b and 44% along c, a contrast of 7 points.", "The absorption of a small sphere of it in water has no strong, clear peak between 0.5 and 5 eV, but rises to 40 μm² per μm³ by 5 eV. The sphere's plasmon needs ε₁ near −3.5 and a small ε₂.", "From 0.63 eV to 0.78 eV the crystal is hyperbolic: ε₁ is negative for one polarisation and positive for another, and in both larger in size than ε₂. The loss matters least at 0.69 eV, where ε is −27 + 14i along a, 15 + 16i along b and 12 + 10i along c. Its lower end is set by the positive ε₁, and just beyond it ε is 8.6 + 8.6i along c. Its upper end is set by the negative ε₁, and just beyond it ε is −12 + 12i along a."]}, "run_times": {"this_property": ["r²SCAN single point with independent-particle optics (8 atoms, 480 k-points, 240-point k-mesh for the optics, 123 bands, k·p interpolation between the k-points): 3.5 min on 4 vCPUs (Intel Xeon)."]}}